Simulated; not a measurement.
{"formula": "Nb2CrSi2", "space_group": "P4/mbm", "property": "Bader charges", "method": {"name": "r²SCAN, with Bader's analysis of the density", "program": "our DFT code", "known_error": "In our tests on over 100 crystals, our DFT code's and VASP's mean charges of an element differed by 0.01 e in the median, and by about 0.3 e at most, in perchlorates, where our DFT code's match a calculation with all the electrons."}, "notes": ["A Bader charge is not an oxidation state: in a salt it's usually smaller, and in an alloy it also counts how the atoms share the space.", "Our own script averages the atoms' charges, and gives any maximum of the density on a bond between two like atoms of a non-metal or metalloid to those atoms.", "Electrons between the atoms, as in an electride, count as an atom's unless the density has a maximum there.", "The remaining notes are on the crystal's structure and ground state.", "r²SCAN puts the magnetic metals Cr, Fe and Co too low in energy beside many of their compounds, so one that has been made can seem unstable, most of all where that element is among its competing phases.", "r²SCAN can give a metal moments that are too large, or that the real one lacks, and can choose the wrong order."], "values": {"mean_charges_e": {"Nb": 0.86, "Cr": 0.5, "Si": -1.11}, "mean_basin_volumes_Å3": {"Nb": 14.9, "Cr": 12.7, "Si": 16.5}}, "structure": {"cell": {"a": 6.498, "c": 3.575}, "sites": [["Nb", "4g", 0.1715, 0.6715, 0], ["Cr", "2b", 0, 0, 0.5], ["Si", "4h", 0.3705, 0.8705, 0.5]], "relaxed_in": "r²SCAN", "starting_structure": "a calculated one from the Alexandria database"}, "ground_state": {"method": "r²SCAN", "program": "our DFT code", "energy_above_hull_meV_per_atom": 21, "magnetic_order": "ferromagnetic"}, "run_times": {"this_property": ["Our DFT code, r²SCAN single point with Bader charges (10 atoms, 576 k-points, spin-polarised): 1.9 min on 4 vCPUs (Intel Xeon)."]}}